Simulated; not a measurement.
{"formula": "CsKMoF6", "space_group": "P-31c", "property": "electric field gradients and quadrupole couplings", "method": {"name": "r²SCAN+U (U = 2.7 eV on Mo)", "program": "dft", "known_error": "In our tests on 74 crystals, none a known magnet or with a U, 83 quadrupole couplings lay typically 10% from the measured ones, but small ones can be far off, and in four salts with nearly degenerate d orbitals Fe's Mössbauer splittings were mostly 1.6 to 3 times too large."}, "notes": ["The gradients are for atoms at rest. Vzz is the tensor's principal value of largest size. A coupling is the size of eQVzz/h, for the isotope's tabulated quadrupole moment Q (Stone, IAEA, INDC(NDS)-0833, 2021).", "The gradients are those of the magnetic state, whose order, uneven filling of the orbitals or slight distortion can give a site a gradient or an asymmetry that the structure's symmetry forbids. Where it makes a site's atoms differ, the largest is given. An NQR line leaves out the hyperfine field of that order, which would split it.", "The remaining notes are on the crystal's structure and ground state.", "The gap in r²SCAN+U may be too narrow, but a U on Mo or W can also open a gap in a crystal that is really a metal.", "r²SCAN+U can choose the wrong magnetic order, or give one to a crystal that really has none."], "caution": "The crystal's structure or ground state is in some doubt; see the notes after the results.", "structure": {"cell": {"a": 6.356, "c": 11.665}, "sites": [["Cs", "2b", 0, 0, 0], ["K", "2c", "1/3", "2/3", 0.25], ["Mo", "2d", "2/3", "1/3", 0.25], ["F", "12i", 0.0777, 0.4163, 0.6525]], "relaxed_in": "r²SCAN+U (U = 2.7 eV on Mo)", "starting_structure": "a calculated one from the Alexandria database"}, "values": {"sites": {"Cs": {"Vzz_1e21_V_per_m2": -0.36, "asymmetry": 0.0, "isotope": "133Cs", "quadrupole_coupling_size_MHz": 0.029, "highest_NQR_line_MHz": 0.006}, "K": {"Vzz_1e21_V_per_m2": 1.93, "asymmetry": 0.0, "Vzz_axis": "along c", "isotope": "39K", "quadrupole_coupling_size_MHz": 2.81, "highest_NQR_line_MHz": 1.4}, "Mo": {"Vzz_1e21_V_per_m2": 19.1, "asymmetry": 0.0, "isotope": "95Mo", "quadrupole_coupling_size_MHz": 10.2, "highest_NQR_line_MHz": 3.06}, "F": {"Vzz_1e21_V_per_m2": 7.53, "asymmetry": 0.45}}}, "ground_state": {"method": "r²SCAN+U", "program": "dft", "energy_above_hull_meV_per_atom": 40, "magnetic_order": "ferromagnetic", "kind_of_order_is_decided_in_this_method": false}, "notes_on_the_results": {"notes": ["The remaining notes are on the crystal's structure and ground state.", "The magnetic order is undecided, since the lowest states are too close to rank with confidence.", "The electrons with a U may settle in several states, and this is the lowest that a search found in this cell."]}, "run_times": {"this_property": ["r²SCAN+U single point with electric field gradients (18 atoms, 144 k-points, spin-polarised): 30 s on 16 vCPUs (Intel Xeon)."]}}